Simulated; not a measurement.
{"formula": "Rb2SrGeBr6", "space_group": "P2_1/c", "property": "relaxed structure and formation energy", "method": {"name": "r²SCAN+rVV10", "program": "dft"}, "notes": ["A learned potential took the relaxation's first steps, and DFT finished it. No distortion of lower symmetry was looked for, except any that an order of spins or orbitals brings, so the crystal may be unstable against one.", "The hull is built from a list of measured and predicted phases of these elements, in the same method. Most of those were relaxed by a learned potential and then loosely by DFT, which in a few left the potential's cell as it was.", "A label such as Br1 counts that element's sites, in the structure's order.", "Our list of phases has no other structure of this formula, so none was compared.", "The gap of a halide in r²SCAN+rVV10 is typically 25 to 35% too narrow, by our tests."], "structure": {"cell": {"a": 7.633, "b": 8.142, "c": 13.486, "beta": 123.92}, "sites": [["Rb", "4e", 0.2809, 0.0801, 0.7521], ["Sr", "2a", 0, 0, 0], ["Ge", "2d", 0.5, 0, 0.5], ["Br", "4e", 0.1655, 0.0169, 0.2602], ["Br", "4e", 0.2431, 0.6851, 0.0461], ["Br", "4e", 0.3691, 0.2043, 0.0474]], "relaxed_in": "r²SCAN+rVV10", "before_relaxation": {"source": "a calculated one from the Alexandria database", "space_group": "P2_1/c", "cell": {"a": 7.931, "b": 8.228, "c": 13.818, "beta": 124.52}, "sites": [["Rb", "4e", 0.2724, 0.0655, 0.7517], ["Sr", "2a", 0, 0, 0], ["Ge", "2d", 0.5, 0, 0.5], ["Br", "4e", 0.1691, 0.0209, 0.2601], ["Br", "4e", 0.2568, 0.695, 0.0461], ["Br", "4e", 0.3564, 0.2128, 0.0475]]}}, "values": {"formation_energy_eV_per_atom": -1.692, "energy_above_hull_meV_per_atom": 44, "cohesive_energy_eV_per_atom": 3.35, "band_gap_eV": 3.64, "gap_is_direct": false, "least_direct_gap_eV": 3.71, "density_g_per_cm3": 3.87, "volume_Å3_per_atom": 34.77, "magnetic_order": "none", "dimensions_of_bonding": 3, "is_polar": false, "nearest_neighbours_Å": {"Ge–Br": 2.79, "Sr–Br": 3.0, "Rb–Br": 3.4}, "neighbours": {"Rb": "8 Br at 3.40 to 3.87 Å [1 more Br at 4.39 Å]", "Sr": "6 Br (2 at 3.00 and 4 at 3.02 Å) [SrBr₆ octahedron]", "Ge": "6 Br (2 at 2.79, 2 at 2.80 and 2 at 2.81 Å) [GeBr₆ octahedron]", "Br1": "1 Ge at 2.79 Å, 1 Sr at 3.00 Å and 2 Rb at 3.41 Å", "Br2": "1 Ge at 2.80 Å, 1 Sr at 3.02 Å and 3 Rb (1 at 3.40, 1 at 3.64 and 1 at 3.87 Å)", "Br3": "1 Ge at 2.81 Å, 1 Sr at 3.02 Å and 3 Rb (1 at 3.43, 1 at 3.64 and 1 at 3.79 Å)"}, "lowest_mixture_of_other_formulas": [{"formula": "Rb3Ge2Br7", "space_group": "P2_1/c", "share_of_atoms": 0.6, "formation_energy_eV_per_atom": -1.329, "structure_is_from": "the Materials Project"}, {"formula": "RbSr2Br5", "space_group": "P2_1/c", "share_of_atoms": 0.4, "formation_energy_eV_per_atom": -2.347, "structure_is_from": "the Materials Project"}], "energy_above_that_mixture_meV_per_atom": 44}, "notes_on_the_results": {"notes": ["Through its 6 Br, Sr shares corners with 6 Ge. Through its 6 Br, Ge shares corners with 6 Sr. That count leaves out Rb.", "The formation energy is relative to bcc Rb, fcc Sr (ferromagnetic in r²SCAN+rVV10, unlike the real metal; the moments lower that metal by about 8 meV per Sr atom), diamond Ge and solid Br₂.", "No moments survive from a start with parallel spins.", "The band gap is indirect, from the zone-boundary point k = (0, 0.5, 0.5) to the zone-boundary point k = (0.5, 0, 0). The least direct gap lies at the zone-boundary point k = (0.5, 0, 0). Here k is in the reciprocal axes of the conventional cell."], "on_the_method": {"known_error": "On compounds with a large volume per atom in our tests, it missed measured formation enthalpies by 0.06 eV per atom and volumes by 1.7% on average. Its competing phases and elements may have used any of our builds. Put on one zero, their energies agreed within 0.13 meV per atom in nine of ten, but about one magnetic run in fifty ended in another state."}}, "run_times": {"relaxation_and_ground_state": ["The learned potential PET-MAD, first guess at the structure, which DFT may not use (20 atoms): 12 s on 4 vCPUs (Intel Xeon).", "r²SCAN+rVV10 single point, 2 runs (20 atoms): 12 s (18 k-points, spin-polarised) and 14 s (60 k-points) on 16 vCPUs (Intel Xeon).", "r²SCAN+rVV10 relaxation (20 atoms, 18 k-points, 6 steps): 17 s on 16 vCPUs (Intel Xeon).", "r²SCAN+rVV10 single point with band energies, 2 runs (20 atoms, 18 k-points): 17 s (bands at 29 k-points) and 61 s (bands at 48 k-points) on 16 vCPUs (Intel Xeon).", "Together these used 33 vCPU-minutes."]}}